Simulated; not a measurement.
{"material": "amorphous WO₃", "defect": "Sb in place of W", "method": "These results are calculated by density functional theory, in the hybrid HSE06 unless a key names another functional. The film is modelled by 6 periodic cells, with no surface, which were chosen from 7 for a low energy and a wide gap. First the learned potential PET-MAD-S 1.6 quenched them from the melt at about 70 K/ps, with springs to keep hot anions from pairing. r²SCAN then aged each by keeping whichever of over 100 local disturbances lowered it, and r²SCAN+rVV10 relaxed it to zero stress. Plain r²SCAN then relaxed its atoms once more. Each site is a random W atom of a cell. The film only relaxes about the defect, and isn't melted or annealed with it, so an impurity that was there during growth may be bonded otherwise. Our plane-wave PAW DFT code relaxed each charge at fixed volume and spin, first in r²SCAN (500 eV) from distorted starts and from the neighbouring charges' structures, and then in HSE06 (450 eV) from the best of those, at Γ. Spin–orbit coupling and zero-point motion are left out. Charged cells have Kumagai and Oba's correction, and vertical levels that of Gake et al., both in our own code, with the film's dielectric constants from perturbation theory in r²SCAN, at Γ in one to three of its cells.", "known_error": "In our tests, mostly on vacancies, H and main-group guests in oxides and nitrides, a site's thermodynamic level in HSE06 moved by 0.05 eV in VASP at the same structures (root mean square), by 0.2 in a cell four times as large, and by 0.2 with 60% more starts, which moved a mean of six sites by 0.1. Most hardly moved, and a few by 1 eV or more. Those starts moved HSE06's vertical levels by 0.4 eV, and formation energies in both HSE06 and r²SCAN by 0.2, apart from two sites in Si₃N₄. Where we compared them, HSE06's gaps of such cells lay from about 1.5 eV under measured ones (SiO₂ and AlN) to about 1 over (Nb₂O₅), so whether a level near an edge is in a real film's gap isn't settled.", "check_against_measurements": "In HSE06, eleven vertical levels in amorphous oxides were 0.9 eV from measured absorption, photoemission and detrapping energies (root mean square), which misses our bar of 0.6, though an absorption also has the attraction that these leave out. The error in a change was 1.2 eV, against 2.1 for predicting none. HSE06's thermodynamic levels in two silicate glasses failed against redox potentials in melts: under 80% of pairs were in order, and changes were worse than predicting none. A melt compensates each charge and these cells don't, and the errors follow the defect's charge, by about 1 eV for each unit.", "warnings": [], "definitions": "A level is the Fermi level at which two relaxed charges are equal in energy, whatever barrier lies between them. A vertical level keeps the atoms of its first charge, and has no attraction between electron and hole. Each method's edges are its own highest filled and lowest empty levels of the same cell with nothing added. They can be tail states, and they and the film's own traps can lie on the miscoordinated atoms that a fast quench leaves. U is the level at which a charge gains an electron less that at which it loses one. It is given only at sites where every carrier is on or beside the defect, and the spin on the Sb changes in both steps with no bond between anions made or broken, so its mean needn't be the difference of the mean levels. A carrier counts as spread if under about half of it lies in a sphere of 15 atoms' volume. So small a cell can't hold a shallow, hydrogen-like state. A state with no unpaired electron is spin-restricted. Each method has its own state of each charge, which is the lowest that it found, except that one with a spread carrier has to be 0.7 eV lower to count, and one with a carrier trapped elsewhere 0.5 eV. Charges that weren't tried can be lower, as the film itself can trap further carriers. A bond is any contact within 0.45 Å of the covalent radii's sum that no third atom bridges at over 80°. Formation energies have the Fermi level at the method's own valence edge, and exchange atoms with rhombohedral Sb and bcc W. They leave out what the glass itself gained, where undoing the defect shows a gain. If the Sb held all the change, its formal valence would be the charge plus 6.", "charges_tried": ["0", "−1", "−2", "−3"], "sites": 6, "levels": [{"charges": "0/−1", "above_valence_edge_in_hse06_ev": {"mean": 1.37, "standard_deviation": 0.72, "sites": 6}, "below_conduction_edge_in_hse06_ev": {"mean": 2.4, "standard_deviation": 0.68, "sites": 6}, "above_valence_edge_by_site_in_hse06_ev": [2.39, 1.07, 1.22, 2.06, 1.02, 0.45], "above_valence_edge_where_all_carriers_are_on_or_beside_the_defect_in_hse06_ev": {"mean": 1.44, "standard_deviation": 0.78, "sites": 5}, "above_valence_edge_in_r2scan_ev": {"mean": 0.66, "standard_deviation": 0.51, "sites": 6}, "notes_on_hse06": ["At 5 of the 6 sites the spin changes on the atoms beside the Sb, and hardly on the Sb itself.", "At 1 of the 6 sites a carrier lies mainly on the film's atoms beyond the defect's first neighbours at charge 0, in a trap that the film has anyway or that the defect made."]}, {"charges": "−1/−2", "above_valence_edge_in_hse06_ev": {"mean": 3.49, "standard_deviation": 0.29, "sites": 6}, "below_conduction_edge_in_hse06_ev": {"mean": 0.27, "standard_deviation": 0.18, "sites": 6}, "above_valence_edge_by_site_in_hse06_ev": [3.51, 3.88, 3.08, 3.75, 3.37, 3.35], "above_valence_edge_where_all_carriers_are_on_or_beside_the_defect_in_hse06_ev": {"mean": 3.46, "standard_deviation": 0.34, "sites": 4}, "above_valence_edge_in_r2scan_ev": {"mean": 2.75, "standard_deviation": 0.31, "sites": 6}, "notes_on_hse06": ["At 2 of the 6 sites a carrier lies mainly on the film's atoms beyond the defect's first neighbours at charge −2, in a trap that the film has anyway or that the defect made."]}, {"charges": "−2/−3", "above_valence_edge_in_hse06_ev": {"mean": 2.43, "standard_deviation": 0.77, "sites": 6}, "below_conduction_edge_in_hse06_ev": {"mean": 1.34, "standard_deviation": 0.74, "sites": 6}, "above_valence_edge_by_site_in_hse06_ev": [2.46, 2.16, 1.39, 3.61, 2.93, 2.04], "above_valence_edge_where_all_carriers_are_on_or_beside_the_defect_in_hse06_ev": {"mean": 2.01, "standard_deviation": 0.45, "sites": 4}, "above_valence_edge_in_r2scan_ev": {"mean": 1.68, "standard_deviation": 0.71, "sites": 6}, "notes_on_hse06": ["At 2 of the 6 sites a carrier lies mainly on the film's atoms beyond the defect's first neighbours at charge −2, in a trap that the film has anyway or that the defect made."]}, {"charges": "−1/−3", "above_valence_edge_in_hse06_ev": {"mean": 2.96, "standard_deviation": 0.48, "sites": 6}, "below_conduction_edge_in_hse06_ev": {"mean": 0.81, "standard_deviation": 0.43, "sites": 6}, "above_valence_edge_by_site_in_hse06_ev": [2.98, 3.02, 2.23, 3.68, 3.15, 2.69], "above_valence_edge_in_r2scan_ev": {"mean": 2.22, "standard_deviation": 0.48, "sites": 6}}], "vertical_levels": [{"from_charge": "0", "to_charge": "−1", "above_valence_edge_in_hse06_ev": {"mean": 3.69, "standard_deviation": 0.34, "sites": 5}, "below_conduction_edge_in_hse06_ev": {"mean": 0.11, "standard_deviation": 0.28, "sites": 5}, "above_valence_edge_by_site_in_hse06_ev": [3.84, 3.66, 3.41, 4.19, null, 3.38], "notes_on_hse06": ["At 1 of the 6 sites it lies within the conduction band.", "At 1 of the 6 sites there is no value, as a carrier lay away from the defect, the orbital nearest the gap wasn't the defect's, the changed state wasn't found on it, or a calculation failed. The mean leaves such sites out."]}, {"from_charge": "−1", "to_charge": "0", "above_valence_edge_in_hse06_ev": {"mean": 0.26, "sites": 1}, "below_conduction_edge_in_hse06_ev": {"mean": 3.59, "sites": 1}, "above_valence_edge_by_site_in_hse06_ev": [null, null, null, 0.26, null, null], "notes_on_hse06": ["At 5 of the 6 sites there is no value, as a carrier lay away from the defect, the orbital nearest the gap wasn't the defect's, the changed state wasn't found on it, or a calculation failed. The mean leaves such sites out."]}, {"from_charge": "−2", "to_charge": "−1", "above_valence_edge_in_hse06_ev": {"mean": 1.38, "standard_deviation": 0.61, "sites": 4}, "below_conduction_edge_in_hse06_ev": {"mean": 2.41, "standard_deviation": 0.47, "sites": 4}, "above_valence_edge_by_site_in_hse06_ev": [1.42, 1.97, 0.54, null, null, 1.58], "notes_on_hse06": ["At 2 of the 6 sites there is no value, as a carrier lay away from the defect, the orbital nearest the gap wasn't the defect's, the changed state wasn't found on it, or a calculation failed. The mean leaves such sites out."]}, {"from_charge": "−2", "to_charge": "−3", "above_valence_edge_in_hse06_ev": {"mean": 3.56, "standard_deviation": 0.34, "sites": 3}, "below_conduction_edge_in_hse06_ev": {"mean": 0.18, "standard_deviation": 0.21, "sites": 3}, "above_valence_edge_by_site_in_hse06_ev": [3.79, null, 3.17, null, null, 3.71], "notes_on_hse06": ["At 3 of the 6 sites there is no value, as a carrier lay away from the defect, the orbital nearest the gap wasn't the defect's, the changed state wasn't found on it, or a calculation failed. The mean leaves such sites out."]}, {"from_charge": "−3", "to_charge": "−2", "above_valence_edge_in_hse06_ev": {"mean": 0.74, "standard_deviation": 0.46, "sites": 6}, "below_conduction_edge_in_hse06_ev": {"mean": 3.03, "standard_deviation": 0.46, "sites": 6}, "above_valence_edge_by_site_in_hse06_ev": [1.26, 0.27, 0.11, 1.03, 1.03, 0.72]}], "u_by_charge_in_hse06_ev": {"−2": {"mean": -1.44, "standard_deviation": 0.32, "sites": 4}}, "states_in_hse06": [{"charge": "0", "sites_by_where_its_carriers_lie": {"on or beside the defect": 5, "some trapped elsewhere in the film": 1}, "sites_where_it_is_the_lowest_of_the_charges_tried_somewhere_in_the_gap": 6, "sites_by_unpaired_electrons": {"1": 6}, "sites_by_element_with_most_spin": {"O": 6}, "the_guests_spin_and_bonds_are_of": "the 5 of these sites with no carrier elsewhere", "spin_on_the_added_Sb_where_the_state_has_unpaired_electrons": {"mean": -0.01, "standard_deviation": 0.0, "sites": 5}, "bonds_of_the_added_Sb": {"O": {"mean_number": 5.6, "mean_length_angstrom": 1.95}}, "formation_energy_in_r2scan_ev": {"mean": 5.3, "standard_deviation": 0.33, "sites": 6}}, {"charge": "−1", "sites_where_it_is_the_lowest_of_the_charges_tried_somewhere_in_the_gap": 6, "sites_by_unpaired_electrons": {"0": 6}, "bonds_of_the_added_Sb": {"O": {"mean_number": 5.7, "mean_length_angstrom": 1.96}}, "formation_energy_in_r2scan_ev": {"mean": 5.95, "standard_deviation": 0.53, "sites": 6}}, {"charge": "−2", "sites_by_where_its_carriers_lie": {"on or beside the defect": 4, "some trapped elsewhere in the film": 2}, "sites_where_it_is_the_lowest_of_the_charges_tried_somewhere_in_the_gap": 0, "sites_by_unpaired_electrons": {"1": 6}, "sites_by_element_with_most_spin": {"Sb": 4, "W": 2}, "the_guests_spin_and_bonds_are_of": "the 4 of these sites with no carrier elsewhere", "spin_on_the_added_Sb_where_the_state_has_unpaired_electrons": {"mean": 0.38, "standard_deviation": 0.04, "sites": 4}, "bonds_of_the_added_Sb": {"O": {"mean_number": 5.0, "mean_length_angstrom": 2.05}}, "formation_energy_in_r2scan_ev": {"mean": 8.71, "standard_deviation": 0.64, "sites": 6}}, {"charge": "−3", "sites_by_where_its_carriers_lie": {"on or beside the defect": 6}, "sites_where_it_is_the_lowest_of_the_charges_tried_somewhere_in_the_gap": 6, "sites_by_unpaired_electrons": {"0": 6}, "bonds_of_the_added_Sb": {"O": {"mean_number": 3.7, "mean_length_angstrom": 2.08}}, "formation_energy_in_r2scan_ev": {"mean": 10.39, "standard_deviation": 1.29, "sites": 6}}], "film": {"cells": 6, "atoms_in_a_cell": {"O": 81, "W": 27}, "atoms_of_all_its_cells_by_number_of_bonds_in_r2scan": {"O": {"1": 110, "2": 355, "3": 20, "4": 1}, "W": {"4": 9, "5": 70, "6": 83}}, "density_in_r2scan_rvv10_g_per_cm3": 5.28, "static_dielectric_constant_in_r2scan": 15.91, "electronic_dielectric_constant_in_r2scan": 3.56, "gap_in_hse06_ev": 3.77, "gap_in_r2scan_ev": 2.71, "cells_found_to_trap_one_hole_stably_with_nothing_added_in_hse06": "6 of 6", "level_of_that_hole_above_valence_edge_in_hse06_ev": {"mean": 0.99, "standard_deviation": 0.1, "sites": 6}, "cells_found_to_trap_one_electron_stably_with_nothing_added_in_hse06": "6 of 6", "level_of_that_electron_above_valence_edge_in_hse06_ev": {"mean": 3.38, "standard_deviation": 0.18, "sites": 6}}, "run_times": ["a batch of r²SCAN relaxations in our DFT code, 173 runs (108 atoms): 14 to 1,466 s each on 16 vCPUs (AMD EPYC, Intel Xeon).", "a batch of HSE06 relaxations in our DFT code, 48 runs (108 atoms): 64 to 2,115 s each on 16 vCPUs (AMD EPYC, Intel Xeon).", "a batch of HSE06 single points in our DFT code, 6 runs (108 atoms): 117 to 400 s each on 16 vCPUs (AMD EPYC)."]}